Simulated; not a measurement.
{"formula": "RhTi2Te4", "space_group": "C2/m", "property": "altermagnetism and spin splitting", "method": {"name": "r²SCAN", "program": "dft", "known_error": "Its classing of a given order agreed with a second analysis for all 137 antiferromagnets in our tests, so it is as sure as the calculated order and structure."}, "notes": ["The values leave out spin–orbit coupling."], "caution": "The crystal's structure or ground state is in some doubt; see the notes after the results.", "structure": {"cell": {"a": 14.064, "b": 3.887, "c": 6.796, "beta": 117.07}, "sites": [["Rh", "2a", 0, 0, 0], ["Ti", "4i", 0.2543, 0, 0.2862], ["Te", "4i", 0.1085, 0, 0.4469], ["Te", "4i", 0.3709, 0, 0.0306]], "relaxed_in": "r²SCAN", "starting_structure": "a calculated one from the Open Quantum Materials Database"}, "values": {"is_altermagnet": false, "largest_spin_moment_within_a_sphere_μB": 0.72}, "ground_state": {"method": "r²SCAN", "program": "dft", "energy_above_hull_meV_per_atom": 59, "magnetic_order": "antiferromagnetic"}, "notes_on_the_results": {"notes": ["In the calculated order, spins are parallel out to 3.89 Å, and opposed in all of the Ti–Ti pairs at 4.30 Å and in none at 6.16 Å. The real crystal's pattern can be another.", "It isn't an altermagnet, since a translation takes one spin's atoms to the other's, which makes the two spins' bands the same at every k-point. None of the orders that were searched is one.", "The remaining notes are on the crystal's structure and ground state.", "Only some starts reach its moments, and DFT often gives such a metal moments that the real one lacks, so this one's may not be real."]}}